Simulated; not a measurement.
{"formula": "Tl2BaMo2O8", "space_group": "R-3m", "property": "infrared spectrum", "method": {"name": "r²SCAN, from the harmonic vibrations at Γ and the Born charges", "program": "dft", "known_error": "In our tests of r²SCAN on 200 measured infrared and Raman lines of 41 crystals, half of the frequencies were within 1.6% and nine in ten within 7%, soft ones worst, but no intensity was compared with a measurement."}, "notes": ["By symmetry, the optical modes are 5A1g + 6Eg, seen in Raman spectra alone; 5A2u + 6Eu, seen in infrared spectra alone; and A1u + A2g, seen in neither.", "Only a few kinds of bond are examined in naming a mode's motion, so it may also stretch others.", "The lines are at their harmonic, transverse frequencies, and a negative one is imaginary. Stability away from Γ wasn't calculated. Intensities are areas, averaged over directions and for a mole of the formula as it's written. A relative one has the largest as 100, and is null where symmetry forbids the line. Brackets give the direction of the field that is absorbed. Only the main shares of the kinetic energy are given.", "The values leave out spin–orbit coupling.", "The remaining notes are on the crystal's structure and ground state.", "In a wide-gap oxide of Ti, V, Nb, Ta, Mo or W, the gap in r²SCAN is typically 0 to 15% below the measured edge of absorption, by our tests."], "caution": "Some of these results are doubtful; see the notes after them.", "structure": {"cell": {"a": 6.061, "c": 22.039}, "sites": [["Tl", "6c", 0, 0, 0.1944], ["Ba", "3a", 0, 0, 0], ["Mo", "6c", 0, 0, 0.4018], ["O", "6c", 0, 0, 0.322], ["O", "18h", 0.1602, 0.8398, 0.5727]], "relaxed_in": "r²SCAN", "starting_structure": "a calculated one from the Materials Cloud three-dimensional crystals database, as copied in the data set Massive Atomic Diversity"}, "values": {"infrared_active_lines": 11, "strongest_line_cm-1": null, "as_calculated_for_the_unstable_structure": {"strongest_line_cm-1": 811, "its_intensity_km_per_mol": 4521, "total_intensity_km_per_mol": 7924, "highest_polar_longitudinal_frequency_cm-1": 923, "lines": [{"frequency_cm-1": -43, "symmetry": "Eu (⊥ c)", "relative_intensity": 2, "raman_active": false, "kinetic_energy": "O 51%, Ba 44%"}, {"frequency_cm-1": 42, "symmetry": "Eu (⊥ c)", "relative_intensity": 5, "raman_active": false, "kinetic_energy": "Tl 51%, O 22%, Mo 21%"}, {"frequency_cm-1": 45, "symmetry": "A1g", "relative_intensity": null, "raman_active": true, "kinetic_energy": "Tl 100%"}, {"frequency_cm-1": 47, "symmetry": "Eg", "relative_intensity": null, "raman_active": true, "kinetic_energy": "Tl 99%"}, {"frequency_cm-1": 71, "symmetry": "A2u (∥ c)", "relative_intensity": 4, "raman_active": false, "kinetic_energy": "Tl 50%, Mo 30%, O 18%"}, {"frequency_cm-1": 72, "symmetry": "Eg", "relative_intensity": null, "raman_active": true, "kinetic_energy": "O 51%, Mo 49%", "motion": "shifts MoO₄ groups"}, {"frequency_cm-1": 86, "symmetry": "A2g", "relative_intensity": null, "raman_active": false, "kinetic_energy": "O 100%", "motion": "turns MoO₄ groups"}, {"frequency_cm-1": 90, "symmetry": "A1u", "relative_intensity": null, "raman_active": false, "kinetic_energy": "O 100%", "motion": "turns MoO₄ groups"}, {"frequency_cm-1": 104, "symmetry": "A1g", "relative_intensity": null, "raman_active": true, "kinetic_energy": "Mo 68%, O 32%", "motion": "shifts MoO₄ groups"}, {"frequency_cm-1": 110, "symmetry": "Eg", "relative_intensity": null, "raman_active": true, "kinetic_energy": "O 89%", "motion": "turns MoO₄ groups"}, {"frequency_cm-1": 120, "symmetry": "A2u (∥ c)", "relative_intensity": 2, "raman_active": false, "kinetic_energy": "Ba 81%"}, {"frequency_cm-1": 137, "symmetry": "Eu (⊥ c)", "relative_intensity": 6, "raman_active": false, "kinetic_energy": "O 58%, Ba 33%"}, {"frequency_cm-1": 303, "symmetry": "Eg", "relative_intensity": null, "raman_active": true, "kinetic_energy": "O 97%", "motion": "bends MoO₄ groups"}, {"frequency_cm-1": 304, "symmetry": "Eu (⊥ c)", "relative_intensity": 3, "raman_active": false, "kinetic_energy": "O 80%, Mo 19%", "motion": "bends MoO₄ groups"}, {"frequency_cm-1": 317, "symmetry": "Eu (⊥ c)", "relative_intensity": 0, "raman_active": false, "kinetic_energy": "O 96%", "motion": "bends MoO₄ groups"}, {"frequency_cm-1": 329, "symmetry": "A2u (∥ c)", "relative_intensity": 5, "raman_active": false, "kinetic_energy": "O 83%, Mo 16%", "motion": "bends MoO₄ groups"}, {"frequency_cm-1": 336, "symmetry": "Eg", "relative_intensity": null, "raman_active": true, "kinetic_energy": "O 85%", "motion": "bends MoO₄ groups"}, {"frequency_cm-1": 373, "symmetry": "A1g", "relative_intensity": null, "raman_active": true, "kinetic_energy": "O 90%", "motion": "bends MoO₄ groups"}, {"frequency_cm-1": 807, "symmetry": "Eg", "relative_intensity": null, "raman_active": true, "kinetic_energy": "O 78%, Mo 22%", "motion": "stretches Mo–O antisymmetrically"}, {"frequency_cm-1": 811, "symmetry": "Eu (⊥ c)", "relative_intensity": 100, "raman_active": false, "kinetic_energy": "O 78%, Mo 22%", "motion": "stretches Mo–O antisymmetrically"}, {"frequency_cm-1": 832, "symmetry": "A2u (∥ c)", "relative_intensity": 46, "raman_active": false, "kinetic_energy": "O 81%, Mo 19%", "motion": "stretches Mo–O antisymmetrically"}, {"frequency_cm-1": 842, "symmetry": "A1g", "relative_intensity": null, "raman_active": true, "kinetic_energy": "O 78%, Mo 22%", "motion": "stretches Mo–O antisymmetrically"}, {"frequency_cm-1": 909, "symmetry": "A1g", "relative_intensity": null, "raman_active": true, "kinetic_energy": "O 100%", "motion": "stretches Mo–O symmetrically"}, {"frequency_cm-1": 912, "symmetry": "A2u (∥ c)", "relative_intensity": 2, "raman_active": false, "kinetic_energy": "O 99%", "motion": "stretches Mo–O symmetrically"}]}}, "ground_state": {"method": "r²SCAN", "program": "dft", "energy_above_hull_meV_per_atom": 12, "magnetic_order": "none"}, "notes_on_the_results": {"notes": ["No line or strength counts as a value, since the structure is unstable.", "The Born charges, as means over directions and each element's atoms, are 2.04 for Tl, 2.88 for Ba, 3.79 for Mo and −1.82 for O. A line's dipole needn't follow from the mean Born charges, since their principal values run from −3.45 to −0.80 for O.", "An imaginary frequency means that in r²SCAN the crystal would distort along that vibration. Moving the atoms along the vibration at 43i cm⁻¹ would lower the space group to Cm or C2, or further, depending on how its components are combined."]}, "run_times": {"this_property": ["r²SCAN DFPT Γ-point phonons, permittivity and Born charges with their ground state (13 atoms, 49 k-points, further k-points of its own for the field's response): 21 s on 16 vCPUs (AMD EPYC)."]}}